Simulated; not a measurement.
{"formula": "Cs3CaCd2Br9", "space_group": "P-3m1", "property": "band gap", "method": {"name": "HSE06, without phonons or spin–orbit coupling, but for the values that name the coupling", "program": "dft", "known_error": "In our tests on 31 oxides and halides of Zn, Cd, Ga, In, Ge, Sn or Sb, HSE06's gap was nearly always narrower than the measured one, by 0.55 eV on average."}, "notes": ["The change that spin–orbit coupling makes to the gap is from HSE06 made self-consistent with it."], "values": {"band_gap_eV": 3.24, "gap_type": "indirect", "valence_top_at": "A", "conduction_bottom_at": "Γ", "least_direct_gap_eV": 3.3, "least_direct_gap_at": "Γ", "band_gap_with_spin_orbit_eV": 3.11, "least_direct_gap_with_spin_orbit_eV": 3.15}, "structure": {"cell": {"a": 7.843, "c": 9.61}, "sites": [["Cs", "1a", 0, 0, 0], ["Cs", "2d", "1/3", "2/3", 0.3303], ["Ca", "1b", 0, 0, 0.5], ["Cd", "2d", "1/3", "2/3", 0.8366], ["Br", "3e", 0.5, 0, 0], ["Br", "6i", 0.1695, 0.8305, 0.6706]], "relaxed_in": "r²SCAN+rVV10", "starting_structure": "a calculated one from the Alexandria database"}, "ground_state": {"method": "r²SCAN+rVV10", "program": "dft", "energy_above_hull_meV_per_atom": 13, "band_gap_eV": 2.64, "magnetic_order": "none"}, "run_times": {"this_property": ["HSE06 single point with band energies, 2 runs (15 atoms): 16 s (18 k-points, bands at 3 k-points) and 50 s (9 k-points, bands at 5 k-points) on 16 vCPUs.", "r²SCAN+SOC single point with band energies (15 atoms, 18 k-points, with a search for the band edges over many further k-points): 17 s on 16 vCPUs (Intel Xeon).", "HSE06+SOC single point with band energies (15 atoms, 9 k-points, bands at 1 k-point): 72 s on 32 vCPUs (Intel Xeon).", "r²SCAN single point, 2 runs (15 atoms): 12 s (18 k-points) and 19 s (100 k-points) on 4 vCPUs (Intel Xeon).", "r²SCAN single point with band energies, 2 runs (15 atoms, 18 k-points): 6 s (bands at 44 k-points) and 14 s (bands at 30 k-points) on 16 vCPUs.", "Together these used 68 vCPU-minutes."]}}